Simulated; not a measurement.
{"formula": "YPd7As2", "space_group": "I4/mmm", "property": "optical response and colour of a metal", "method": {"name": "r²SCAN", "program": "dft", "known_error": "In our tests on 21 metals, its reflectance near 633 nm missed the measured one by 4 percentage points in the median, but by 19 to 28 in copper, TiN and AuAl₂, and in an earlier test by 38 in VN."}, "notes": ["The spectrum is that of independent particles, without local fields or spin–orbit coupling. The free electrons' damping isn't calculated, but taken as 0.1 eV. The transitions between bands are smeared by 0.1 eV, and their lifetimes, which would smooth peaks and dips, are left out.", "A reflectance is a flat surface's at normal incidence, and the colour is that of its mirror reflection in daylight. They and ε are means over polarisations. The film is free-standing and has that mean ε, and the sunlight is AM1.5G. The sphere is far smaller than the wavelength, and a value for a range is a mean over photon energy.", "The lowest plasmon is taken as the first energy at which ε₁ rises through zero with an ε₂ under 2, or under 5 if that zero is sharp. The strongest peak of energy loss can lie far higher. Over 8 eV ε₁ often grazes zero, so the plasmon can be many eV wide, and another zero could have counted. Its energy hasn't been tested against measurement."], "structure": {"cell": {"a": 4.102, "c": 20.137}, "sites": [["Y", "2a", 0, 0, 0], ["Pd", "2b", 0, 0, 0.5], ["Pd", "4d", 0, 0.5, 0.25], ["Pd", "8g", 0, 0.5, 0.1039], ["As", "4e", 0, 0, 0.326]], "relaxed_in": "r²SCAN", "starting_structure": "a calculated one from the Alexandria database"}, "values": {"unscreened_plasma_energy_of_free_electrons_eV": 3.93, "least_unscreened_plasma_energy_over_polarisations_eV": 3.47, "polarisation_of_plasmon_and_onset": "across c", "lowest_plasmon_eV": 12.07, "interband_onset_eV": null, "reflectance_percent": {"450 nm": 50, "550 nm": 56, "633 nm": 55, "650 nm": 55}, "permittivity_at_633_nm": {"ε1": 3.9, "ε2": 25}, "interband_ε2": {"0.5 eV": 37, "0.75 eV": 21, "1 eV": 16, "1.25 eV": 16, "1.5 eV": 20, "2 eV": 24, "3 eV": 13, "5 eV": 8.2}, "colour_CIELAB": {"L*": 79, "a*": 0, "b*": 5, "C*": 5}, "sunlight_absorbed_by_an_opaque_piece_percent": 46, "daylight_through_a_10_nm_film_percent": 22, "width_of_hyperbolic_range_eV": 0.0, "absorption_of_a_small_sphere_in_water_um2_per_um3": {"400 to 700 nm": 15, "700 to 1350 nm": 5.7}, "mean_interband_ε2_from_800_to_2500_nm": 20}, "ground_state": {"method": "r²SCAN", "program": "dft", "energy_above_hull_meV_per_atom": 23, "magnetic_order": "none"}, "notes_on_the_results": {"notes": ["The free electrons' plasma energy is 3.93 eV (4.1 across c and 3.5 along c). The plasmon is given for light polarised across c, where the crystal conducts best. That polarisation's ε₁ first rises through zero at 1.13 eV, but with an ε₂ of 15 that is too damped to count as a plasmon. The lowest zero that is sharp, or has little loss, is the plasmon at 12.07 eV.", "Up to 8 eV, the mean ε₂ of the transitions between bands has a local peak of 24 at 1.9 eV. For light polarised across c, the ε₂ of the transitions between bands is already over 1 at 0.3 eV, the lowest energy that is looked at, so no onset is given. A clear window, in which it stays under 1 just above the plasmon, is looked for only where the plasmon lies under 5 eV.", "At 633 nm, depending on the polarisation, it reflects 54% across c and 57% along c, a contrast of 2 points by the unrounded values.", "The absorption of a small sphere of it in water has no strong, clear peak between 0.5 and 5 eV, but rises to 60 μm² per μm³ by 5 eV. The sphere's plasmon needs ε₁ near −3.5 and a small ε₂.", "From 2.48 eV to 2.94 eV, ε₁ is negative for one polarisation and positive for another, and that is the widest of several such stretches. But to count as hyperbolic it has to be larger in size than ε₂ in both, and no such range is 0.05 eV wide. Within that stretch it comes nearest at 2.68 eV, where ε is 1.6 + 14i across c and −4.1 + 19i along c."]}, "run_times": {"this_property": ["r²SCAN single point with independent-particle optics (10 atoms, 512 k-points, 177 bands, k·p interpolation between the k-points): 2.2 min on 4 vCPUs (AMD EPYC)."]}}